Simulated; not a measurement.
{"material": "amorphous Zn₀.₇Zr₀.₃O₁.₃ on GaN", "family": "amorphous insulators on GaN and silicon carbide", "design": {"channel": "GaN", "host": "Zn", "guest": "Zr", "share": 0.3, "nitrogen": 0}, "what": "band alignment of amorphous Zn₀.₇Zr₀.₃O₁.₃ on GaN(0001)", "method": "The line-up is the mean of 10 stacks in r²SCAN, and the insulator's edges are the median of 6 vibrating cells in dielectric-dependent PBE0. All were quenched with the learned potential PET-MAD. The channel's edges are HSE06's, with spin–orbit coupling. The code is our DFT code, but for the channel's lattice and spin–orbit shift and the permittivity, which are VASP's. The interfaces are abrupt, with no interlayer. A stack has a gap if r²SCAN gives it over 0.3 eV at its one k-point. The others are averaged in, and the barriers are unsound if they are the majority. The optical permittivity is from r²SCAN in VASP.", "check_against_measurements": {"summary": "Barriers for holes were compared with 18 photoemission values from three groups, mostly of simple oxides on GaN. A change of insulator within one group's values was 0.63 eV off, against 1.03 eV for predicting no change, but among the metal oxides alone it was hardly better than predicting no change. Barriers for electrons failed the same check (1.6 eV off, no better than no change), and oxynitrides, the interface's own dipole and the other properties are unchecked.", "properties": {"barrier for holes": {"bar": "missed, with an error in a change of 0.63 eV, where 0.5 was allowed and predicting no change gives 1.03", "least_change_taken_as_resolved": "0.65 eV"}}, "failed": {"barrier for electrons": "an error in a change of 1.63 eV, against a bar of 0.50 and 1.60 for predicting no change"}}, "known_limit": "Against 12 measured cases on GaN and SiC, ten of this method's conduction edges were within about 0.8 eV, as often high as low. MgO's was about 3 eV too low, and that of an oxide of Al and Ti 1.5 eV too high. So a change in the barrier for electrons between insulators was no better than predicting none.", "caveats": ["By our own rule, a cell is partly crystallised if its cations' strongest Bragg peak is over half a perfect crystal's. Glassy ones have 0.15 to 0.4 of it, and some lie between.", "The hybrid's gaps of these glasses can miss those of real films by about 2 eV either way. Silica's is 9.9 eV against a measured 8.9 (Afanas'ev and Stesmans, 2000), and MgO's barriers on GaN are 2.3 eV for holes and 0.1 for electrons, against a measured 1.2 and 2.8 (Supardan and colleagues, 2019)."], "against_photoemission": "This very pair wasn't compared. In the check's ZnO on GaN, the barrier for holes is 0.71 eV below one group's measured value. This design may miss by another amount.", "percent_of_stacks_with_a_gap": 100.0, "channel_gap_ev": 3.154, "values": {"electron_barrier_ev": 0.381, "hole_barrier_ev": 0.667, "insulator_gap_ev": 4.202, "density_g_cm3": 5.411, "optical_permittivity": 4.163}, "standard_errors_of_sampling": {"electron_barrier_ev": 0.111, "hole_barrier_ev": 0.107, "insulator_gap_ev": 0.073, "density_g_cm3": 0.057, "optical_permittivity": 0.04}, "partly_crystallised_but_counted_with_the_rest": {"stacks": "0 of 10", "cells_of_the_glass": "0 of 6"}, "definitions": "The barrier for holes is the channel's valence edge less the insulator's, and that for electrons is the insulator's conduction edge less the channel's. By our own rule, the glass's valence edge passes over one filled level for every 20 anions, which in oxides usually puts it 0.2 to 0.7 eV under the highest, and with nitrogen can put it further. Its conduction edge passes over up to as many empty levels that are spread over fewer than ten atoms.", "run_times": ["r²SCAN and HSE06 on the channel's crystal in our DFT code (4 atoms): 11 s on 16 vCPUs (Intel Xeon).", "melt, quench and vibrations of the glass with PET-MAD, 6 runs (122 atoms): 2,888 to 3,012 s each on 4 vCPUs (AMD EPYC).", "r²SCAN relaxation of the glass in our DFT code, 6 runs (122 atoms): 126 to 508 s each on 16 vCPUs (AMD EPYC).", "levels of the glass in our DFT code, once with HSE06 and twice with dielectric-dependent PBE0, 6 runs (122 atoms): 383 to 909 s each on 16 vCPUs (AMD EPYC, Intel Xeon).", "melt and quench of the insulator on the channel with PET-MAD, 10 runs (306 atoms): 651 to 2,883 s each on 16 vCPUs (AMD EPYC, Intel Xeon).", "r²SCAN relaxation of the stack in our DFT code, 10 runs (396 atoms): 434 to 730 s each on 16 vCPUs (AMD EPYC, Intel Xeon)."]}